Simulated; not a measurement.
{"formula": "La3CoGe2", "space_group": "Pnma", "property": "relaxed structure and formation energy", "method": {"name": "r²SCAN", "program": "dft", "known_error": "On magnetic metals in our tests, it missed measured formation enthalpies by 0.08 eV per atom and volumes by 2% on average. Its competing phases and elements may have used any of our builds. Put on one zero, their energies agreed within 0.13 meV per atom in nine of ten, but about one magnetic run in fifty ended in another state."}, "notes": ["A learned potential took the relaxation's first steps, and DFT finished it. No distortion of lower symmetry was looked for, except any that an order of spins or orbitals brings, so the crystal may be unstable against one.", "The hull is built from a list of measured and predicted phases of these elements, in the same method. Most of those were relaxed by a learned potential and then loosely by DFT, which in a few left the potential's cell as it was.", "In our tests the cohesive energies of 22 transition metals missed by 0.4 eV per atom on average, and a compound carries its elements' errors in proportion.", "The states at the Fermi level are averaged over about 0.1 eV.", "A label such as La1 counts that element's sites, in the structure's order.", "The formation energy is relative to double hcp La, ferromagnetic fcc Co (lower in r²SCAN than its usual form) and diamond Ge.", "Our list of phases has no other structure of this formula, so none was compared.", "r²SCAN puts the magnetic metals Cr, Fe and Co too low in energy beside many of their compounds, so one that has been made can seem unstable, most of all where that element is among its competing phases. In our tests, the formation energies of CoSb, Co₂P, Zr₂Co, HfCo₂, FeGe, FeSi and Cr₃Si lay about 0.1 to 0.2 eV per atom above measured ones, but those of Pt's alloys with Cr or Fe (CrPt₃, FePt, FePt₃ and Fe₃Pt) lay about as far below.", "r²SCAN can give a metal moments that are too large, or that the real one lacks, and can choose the wrong order."], "caution": "Some of these results are doubtful; see the notes after them.", "values": {"formation_energy_eV_per_atom": -0.703, "energy_above_hull_meV_per_atom": 62, "cohesive_energy_eV_per_atom": 4.75, "band_gap_eV": 0.0, "states_at_fermi_level_per_eV_per_atom": 0.42, "unenhanced_sommerfeld_coefficient_mJ_per_K2_per_mol_of_atoms": 0.99, "density_g_per_cm3": 6.55, "volume_Å3_per_atom": 26.22, "magnetic_order": "ferrimagnetic", "kind_of_order_is_decided_in_this_method": false, "net_moment_μB_per_formula_unit": 0.08, "dimensions_of_bonding": 3, "is_polar": false, "nearest_neighbours_Å": {"Co–Ge": 2.53, "La–Co": 2.93, "La–Ge": 3.07}, "neighbours": {"La1": "1 Co at 2.98 Å, 5 Ge (2 at 3.12, 2 at 3.22 and 1 at 3.43 Å) and 7 La at 4.00 to 4.13 Å", "La2": "2 Co at 2.93 Å, 5 Ge (4 at 3.10 to 3.32 and 1 at 3.75 Å) and 5 La (1 at 3.61, 2 at 3.81 and 2 at 4.00 Å)", "La3": "5 Ge (1 at 3.07, 2 at 3.18 and 2 at 3.22 Å), 3 Co (2 at 3.11 and 1 at 3.20 Å) and 5 La (1 at 3.61, 2 at 3.81 and 2 at 3.88 Å)", "Co": "3 Ge (1 at 2.53 and 2 at 2.63 Å) and 6 La at 2.93 to 3.20 Å", "Ge1": "1 Co at 2.53 Å and 8 La at 3.17 to 3.75 Å", "Ge2": "2 Co at 2.63 Å (112° apart) and 7 La at 3.07 to 3.32 Å"}, "lowest_mixture_of_other_formulas": [{"formula": "La4Ge3", "space_group": "I-43d", "share_of_atoms": 0.778, "formation_energy_eV_per_atom": -0.974, "structure_is_by_analogy": true}, {"formula": "LaCo3", "space_group": "R-3m", "share_of_atoms": 0.222, "formation_energy_eV_per_atom": -0.036, "structure_is_from": "Alexandria"}], "energy_above_that_mixture_meV_per_atom": 62}, "structure": {"cell": {"a": 12.225, "b": 4.359, "c": 11.809}, "sites": [["La", "4c", 0.0569, 0.25, 0.1304], ["La", "4c", 0.2224, 0.25, 0.7995], ["La", "4c", 0.3809, 0.25, 0.057], ["Co", "4c", 0.133, 0.25, 0.37], ["Ge", "4c", 0.3027, 0.25, 0.4927], ["Ge", "4c", 0.4751, 0.25, 0.8162]], "relaxed_in": "r²SCAN", "before_relaxation": {"source": "a calculated one from the Alexandria database", "space_group": "Pnma", "cell": {"a": 12.207, "b": 4.336, "c": 11.689}, "sites": [["La", "4c", 0.0553, 0.25, 0.1279], ["La", "4c", 0.2252, 0.25, 0.7984], ["La", "4c", 0.3822, 0.25, 0.0532], ["Co", "4c", 0.1299, 0.25, 0.3631], ["Ge", "4c", 0.3006, 0.25, 0.4931], ["Ge", "4c", 0.4773, 0.25, 0.8137]]}}, "notes_on_the_results": {"notes": ["The magnetic order is undecided, since the lowest states are too close to rank with confidence."]}, "run_times": {"relaxation_and_ground_state": ["The learned potential PET-OMat, first guess at the structure, which DFT may not use (24 atoms): 11 s on 4 vCPUs (AMD EPYC).", "r²SCAN single point (24 atoms, 20 k-points, spin-polarised): 63 s on 4 vCPUs (Intel Xeon).", "r²SCAN single point, 19 runs: from 18 s (24 atoms, 84 k-points, light settings) to 2.9 min (96 atoms, 24 k-points, spin-polarised, light settings) on 16 vCPUs, summing to 22 min.", "r²SCAN relaxation (24 atoms, 72 k-points, spin-polarised, 8 steps): 1.9 min on 16 vCPUs (AMD EPYC).", "r²SCAN single point with band energies (24 atoms, 160 k-points, bands at 74 k-points, spin-polarised): 2.1 min on 16 vCPUs (AMD EPYC).", "Together these used 6.9 vCPU-hours."]}}